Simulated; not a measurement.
{"property": "core-level binding energies and their shifts (XPS)", "surface": "bare TiN(100)", "species": "NF3 (nitrogen trifluoride), adsorbed whole. Its N is bonded to 1 Ti of the surface.", "structure_from": "r²SCAN+rVV10 in our DFT code relaxed it, after a search with a learned potential. It's the lowest structure found in which the adsorbate stays whole, but the search also met a lower product of a reaction. In that functional it lies at -0.51 eV from the clean slab and the free adsorbate.", "series": ["Core levels after adsorption of fluorinating gases on bare TiN(100), changing the gas", "Core levels after adsorption of the compounds MF3 on bare TiN(100), changing the central atom M", "Core levels after adsorption of NF3 on the metals, nitrides and oxides that meet in selective deposition, changing the surface"], "slab": "The slab was cut from the bulk crystal, with 4 atomic layers. The lowest 2 are held at the bulk's places. Here its cell has 52 Ti, 53 N and 3 F in all, on 1.16 nm², which makes 0.86 of the added species per nm².", "definition": "A binding energy is the energy that takes one electron out of that atom's core shell, with the other electrons relaxed and the nuclei held, as in the main line of an X-ray photoelectron spectrum (XPS). It counts from the Fermi level. For a shift from a gas, the clean face's work function is added. A shift is this line less the other, so that a positive one is a higher binding energy. Its initial-state part is the change in the depth of the shell's Kohn–Sham level without a hole, and its final-state part is the rest, which is negative where the hole is better screened. Satellites, multiplets and vibrations are left out.", "method": "Plane-wave PAW DFT in VASP 6.6.1, in r²SCAN, RPBE and PBEsol, all on that one structure, with a cutoff of 450 eV, real-space projectors, Gaussian smearing of 0.15 eV, a Γ-centred 3×3 mesh, and the Coulomb kernel cut off across the vacuum. The PAW files are Ti_sv, N_GW and F. Each energy is the difference of two self-consistent total energies, with and without the hole (ΔSCF). The hole is spherical and has no spin, and the rest of the core is frozen. The runs have no spin. The electron goes to the Fermi level. Our own classical correction, for a charge and its mirror image with the calculated dipole, takes out the repulsion of the hole's periodic images. Charges are Bader's, from critic2, and count the hole's own. They're only a rough guide to a shift, since a hole makes its atom's basin swell, and the border between two atoms of one element moves easily. So a species' gain of Bader electrons overstates what the hole draws from the slab, most of all where its atom is bonded to the surface. A bond here is a distance within about 0.4 Å of the sum of two covalent radii.", "scale": "The calculation gives only differences, so each functional is made to match one measured line of each element, which no shift depends on: N 1s at 405.52 eV in NH3 gas (as given by Jana and Herbert, 2023); F 1s at 694.31 eV in HF gas (as given by Beach, 1985); Ti 2p3/2 at 453.8 eV from the Fermi level in titanium (as given by the X-Ray Data Booklet).", "known_errors": "Our lab check was on faces of metals, clean and with atoms or small molecules. r²SCAN missed 19 measured shifts of the substrate's own top atoms by 0.07 eV on average, or 20% of their mean size (RPBE by 0.06 eV and PBEsol by 0.06 eV), and by 0.1 at most, and had the right sign in 15 of the 15 of 0.2 eV or more. It missed 34 binding energies by 0.20 eV on average, or 0.05% (RPBE by 0.26 eV and PBEsol by 0.27 eV), and by 0.7 at most. In a change of those from one species or surface to another it missed by 0.29 eV, or 23% of the changes' mean size. That met our own marks. It had no case like this one, with such a species on this sort of substrate, so these values' errors may be larger. The scale of Ti is set in a metallic crystal, and carries over to other materials less well. On such scales r²SCAN's binding energies of gases were off from measurements by -0.1 to +0.1 eV for Sn, -1.2 to -0.3 eV for Ti, -1.1 to -0.3 eV for Cr, +0.3 to +0.4 eV for Fe and +0.2 to +0.9 eV for Co (at most 0.3%), and no other element was tested. A distance between such a line and another element's has that error too, and shifts between like compounds should be surer. On the molecules by which we chose the PAW files, r²SCAN's shifts differed on average from those of all-electron PySCF, whose whole core relaxes, by 0.04 eV for N (1%; 8 molecules; 0.02 eV in the final-state part alone), 0.03 eV for F (3%; 8 molecules; 0.01 eV in the final-state part alone) and 0.09 eV for Ti (3%; 3 molecules; 0.10 eV in the final-state part alone). In tests on Al, Cu or Ru, a line moved by 0.02 eV on average and 0.07 at most with the holes twice as far apart, at the same coverage (6 holes, in PBEsol); by 0.01 eV on average and 0.02 at most with a finer k-mesh (6 holes, in PBEsol); by 0.04 eV on average and 0.14 at most with a cutoff of 600 eV and exact projectors (6 holes, in r²SCAN). At the top of a tall species the holes' distance moved one by 0.11 eV. No thicker slab of a metal was tested. No shift of a surface species from a free molecule was checked against measurements, and such a one also has the error of the face's vacuum level. The lines are for this coverage, and include the field of the species in the other cells. In three PBEsol tests outside metals, a quarter of the coverage moved a line by 0.14 to 0.37 eV, or 14 to 27% of the species' change to the vacuum level. A line also depends on its structure: bonds 0.02 Å shorter moved one molecule's Hf 4f by 0.22 eV.", "substrate": {"about": "Its own lines are of a hole in a supercell of 128 atoms of the bulk crystal, at the slab's calculated lattice. The scales' crystals have lattices of their own, so even a pure metal's line can differ a little from the one that sets its scale.", "binding_energy_eV": {"Ti 2p3/2": {"r²SCAN": 454.73, "RPBE": 454.75, "PBEsol": 454.76}, "N 1s": {"r²SCAN": 397.22, "RPBE": 397.22, "PBEsol": 397.43}}, "clean_face's_work_function_eV": {"r²SCAN": 2.71, "RPBE": 2.63, "PBEsol": 2.91}, "work_function_with_the_species_in_r²SCAN_eV": 2.74}, "lines": [{"line": "N 1s", "atom": "N1", "which_is": "N in NF3, bonded to 3 F, and to Ti of the surface", "atoms_like_it_with_itself": 1, "bond_lengths_ang": {"F": [1.38, 1.39, 1.39], "surface Ti": [2.39]}, "height_over_the_clean_face's_outermost_heavy_atom_ang": 2.3, "binding_energy_eV": {"r²SCAN": 405.15, "RPBE": 404.73, "PBEsol": 404.91}, "shifts": [{"from": "the substrate's own line", "eV": {"r²SCAN": 7.93, "RPBE": 7.51, "PBEsol": 7.48}, "initial-state_part_in_r²SCAN_eV": 9.27, "final-state_part_in_r²SCAN_eV": -1.34}, {"from": "free NF3's N bonded to 3 F", "eV": {"r²SCAN": -6.35, "RPBE": -6.52, "PBEsol": -6.31}, "initial-state_part_in_r²SCAN_eV": 0.31, "final-state_part_in_r²SCAN_eV": -6.66}], "in_r²SCAN": {"bader_charge_without_and_with_the_hole_e": [0.79, 0.29], "species'_gain_of_bader_electrons_with_the_hole": 1.21, "correction_for_the_hole's_images_already_included_eV": -0.01}}, {"line": "F 1s", "atom": "F2", "which_is": "F in NF3, bonded to N", "atoms_like_it_with_itself": 3, "bond_lengths_ang": {"N": [1.39]}, "height_over_the_clean_face's_outermost_heavy_atom_ang": 2.8, "binding_energy_eV": {"r²SCAN": 686.86, "RPBE": 686.75, "PBEsol": 686.84}, "shifts": [{"from": "free NF3's F bonded to N", "eV": {"r²SCAN": -5.22, "RPBE": -5.22, "PBEsol": -5.03}, "initial-state_part_in_r²SCAN_eV": 0.07, "final-state_part_in_r²SCAN_eV": -5.29}], "in_r²SCAN": {"bader_charge_without_and_with_the_hole_e": [-0.3, 0.09], "species'_gain_of_bader_electrons_with_the_hole": 0.99, "correction_for_the_hole's_images_already_included_eV": 0.0}}, {"line": "Ti 2p3/2", "atom": "Ti3", "which_is": "surface Ti bonded to 5 N, and to N of the species", "atoms_like_it_with_itself": 1, "bond_lengths_ang": {"N": [2.04, 2.12, 2.12, 2.13, 2.13], "species N": [2.39]}, "height_over_the_clean_face's_outermost_heavy_atom_ang": -0.1, "binding_energy_eV": {"r²SCAN": 454.71, "RPBE": 454.73, "PBEsol": 454.73}, "shifts": [{"from": "the substrate's own line", "eV": {"r²SCAN": -0.02, "RPBE": -0.03, "PBEsol": -0.02}, "initial-state_part_in_r²SCAN_eV": 0.04, "final-state_part_in_r²SCAN_eV": -0.06}], "in_r²SCAN": {"bader_charge_without_and_with_the_hole_e": [1.8, 1.43], "correction_for_the_hole's_images_already_included_eV": 0.0}}], "agreement_of_the_functionals": {"shifts_whose_sign_they_agree_on": 3, "shifts_whose_sign_they_disagree_on": 0, "other_shifts_within_0.1_eV_of_zero_in_one_or_more": 1, "their_mean_span": "0.22 eV, or 4% of the shifts' mean size"}, "clean_face's_top_atoms'_binding_energies_in_r²SCAN_eV": ["N bonded to 5 Ti, 0.0 Å deep: 396.83", "Ti bonded to 5 N, 0.2 Å deep: 454.80", "N bonded to 6 Ti, 2.2 Å deep: 397.44", "Ti bonded to 6 N, 2.2 Å deep: 454.55"], "structure": {"about": "In Å, with z along the outward normal. The atoms with lines are numbered, and the rest of the species and the slab's nearest atoms follow.", "cell_ang": [[10.77, 0.0, 0.0], [0.0, 10.77, 0.0], [0.0, 0.0, 20.0]], "atoms": ["N1 0.00 0.00 0.00", "F2 -0.84 0.94 0.57", "Ti3 0.19 0.07 -2.38", "F -0.52 -1.18 0.53", "F 1.15 0.16 0.75", "N 0.19 0.07 -4.42", "N -1.89 -0.35 -2.27", "N 0.61 -2.01 -2.27", "N 2.27 0.48 -2.27", "N -0.23 2.15 -2.27", "Ti -1.87 -0.34 -4.41", "Ti -0.22 2.13 -4.41", "Ti 0.60 -1.99 -4.41", "Ti 2.25 0.48 -4.41", "Ti 2.68 -1.59 -2.42", "Ti -2.30 1.73 -2.42", "Ti -1.47 -2.42 -2.42", "Ti 1.85 2.56 -2.42"]}, "run_times": ["the ground state of a slab in VASP, in PBEsol and then RPBE and then r²SCAN (108 atoms): 2,415 s on 16 vCPUs (Intel Xeon).", "a core hole of a slab in VASP, in PBEsol and then RPBE and then r²SCAN, 3 runs (108 atoms): 2,883 to 5,933 s each on 16 vCPUs (AMD EPYC, Intel Xeon)."]}